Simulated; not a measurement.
{"property": "binding energies and charge levels of a defect pair", "host": "wurtzite GaN", "formula": "GaN", "space_group": "P6_3mc", "defect": "O on a site of N next to Si on a site of Ga", "symbol": "O_N–Si_Ga", "method": "The defects' values and the gaps are calculated by DFT, and not measured. The main ones are the hybrid HSE06's, with r²SCAN's beside them where those were obtained. The program is the DFT code, a plane-wave PAW code, at 420 eV, with one mean-value k-point in each supercell. In every functional the cell is held at r²SCAN's lattice, and the host's sites and the distances between them are r²SCAN's. At each charge r²SCAN relaxed many starts in the small cell (sites, bonds made or broken, spins and random moves), and the best of those in the main cell. HSE06 then relaxed the best few at the charges that might be stable, with further starts where a carrier might settle on one atom. Charged cells have Kumagai and Oba's correction (Phys. Rev. B 89, 195205), by our own code, with the static permittivity. Band edges are the perfect crystal's in the same functional, a hybrid's from a coarse mesh plus r²SCAN's change to a fine one, and they aren't shifted to the measured gap. As a check of the size, r²SCAN's lowest structures were relaxed again in the large cell. There is no spin–orbit coupling, dispersion term or vibrational energy. Each run's spin is collinear and fixed. Open shells with no net spin were tried only on dangling bonds in a covalent crystal, or where some moments had turned over by themselves. Holes on separate anions were mostly tried only with parallel spins, so their net spin is undecided.", "known_error": "Against 60 measured levels of pairs, most of them in Si and none a deep one in an oxide, this method's HSE06 missed by 0.09 eV on average and by at most 0.42, so close levels or spins may be in the wrong order, and 14 of the 60 came out metastable or at or beyond a band's edge. Against 18 measured binding energies HSE06 missed by 0.21 eV on average and by at most 0.74, nearly always binding too strongly. Other functionals' values weren't checked against measurements. Levels in wide-gap oxides and nitrides are probably less sure, since they move with the share of exact exchange. The large cell moved about 95% of r²SCAN's levels and bindings by 0.09 eV or less, though it tends to move a layered host's further. Searching 61 defects again, with three times the random moves, found a lower state in HSE06 for 5 of them, by 0.2 to 0.5 eV, and at 7 of 183 stable charges.", "definitions": "The two parts are nearest neighbours of their kinds of site, and an interstitial lies beside its partner or on an atom beside it. A binding energy is the separate parts' energy less the pair's, so it's positive where they attract. At a fixed charge the parts share it in the cheapest way that their counted states allow, which may leave a hole (h⁺) or an electron (e⁻) to the crystal. At a given Fermi level each has its own stable charge, and electrons come and go at that level. A neutral defect is the lowest of its neutral state and its charged ones with their carriers given to the crystal, at the band's edge or self-trapped. Each charge has the lowest sites, shape and spin that were found for it, so a level may join states on unlike sites. Levels are thermodynamic. Stable charges, structures and unlabelled values are HSE06's. A level at or just beyond an edge is of a localised state, and may lie inside the real gap, above all where HSE06's is too narrow. Another functional's values are for the same charges, from its own valence band, and may lie outside its own gap. They're left out where no such state was obtained in it, or its lowest isn't counted. A state isn't counted if a carrier has over 30% of its weight spread on the far half of the atoms, so shallow, hydrogen-like levels are missing, and such a donor or acceptor shows as charged across the gap. Nor is one in which the host breaks down at an extreme charge, by joining its anions with more holes than the parts bring or by further atoms leaving their sites, though most that have a milder charge's shape do count, as do most pairs with v_O at +2. Such states weren't searched in full. A state's energy is its cell's less the perfect cell's, with its electrons exchanged at the valence band's top and no reservoir for its atoms. Its nearest atoms are in Å from its middle. An atom's moment is the spin in its share of the cell, which can be a neighbour's dangling bond's. A small v is a vacancy.", "notes_with_values_in_HSE06_unless_they_name_another_method": [], "band_gap_eV": {"HSE06": 3.2, "r2SCAN": 2.35}, "binding_energies": {"at_fixed_charge": [{"reaction": "O_N(+1) + Si_Ga(+1) → O_N–Si_Ga(+2)", "binding_eV": {"HSE06": -0.76, "r2SCAN": -0.75, "r2SCAN_in_the_large_cell": -0.75}}, {"reaction": "O_N(+1) + Si_Ga(+1) + 2 e⁻ → O_N–Si_Ga(0)", "binding_eV": {"HSE06": -0.68}}], "by_fermi_level_in_HSE06": [{"fermi_level": "the valence band's top", "reaction": "O_N(+1) + Si_Ga(+1) → O_N–Si_Ga(+2)", "binding_eV": {"HSE06": -0.76}}, {"fermi_level": "mid-gap", "reaction": "O_N(+1) + Si_Ga(+1) → O_N–Si_Ga(+2)", "binding_eV": {"HSE06": -0.76}}, {"fermi_level": "the conduction band's bottom", "reaction": "O_N(+1) + Si_Ga(+1) + 2 e⁻ → O_N–Si_Ga(0)", "binding_eV": {"HSE06": -0.68}}], "between_neutral_defects_in_HSE06": {"binding_eV": {"HSE06": -0.68}, "with_their_carriers_in_the_crystal": ["O_N(+1)", "Si_Ga(+1)"]}, "further_apart_in_r2SCAN": {"charge": 2, "about": "Some pairings beyond nearest neighbours, on the nearest pair's kinds of site, each relaxed once at its spin, with no search. A negative energy means that it's bound more strongly.", "pairings": [{"sites_apart_Å": 3.23, "energy_above_the_nearest_pair_eV": {"r2SCAN": -0.38}}, {"sites_apart_Å": 3.73, "energy_above_the_nearest_pair_eV": {"r2SCAN": -0.41}}, {"sites_apart_Å": 3.74, "energy_above_the_nearest_pair_eV": {"r2SCAN": -0.39}}, {"sites_apart_Å": 4.54, "energy_above_the_nearest_pair_eV": {"r2SCAN": -0.43}}, {"sites_apart_Å": 4.54, "energy_above_the_nearest_pair_eV": {"r2SCAN": -0.42}}]}}, "stable_charges_in_HSE06": [2, 0], "charge_transition_levels": [{"transition": "(+2/0)", "above_valence_band_eV": {"HSE06": 3.16, "r2SCAN": 2.57, "r2SCAN_in_the_large_cell": 2.57}, "below_conduction_band_in_HSE06_eV": 0.04}], "levels_of_metastable_charges_between": [{"transition": "(+1/0)", "above_valence_band_eV": {"HSE06": 3.04}, "below_conduction_band_in_HSE06_eV": 0.15}], "parts_alone": {"O_N": {"stable_charges_in_HSE06": [1], "charge_transition_levels": []}, "Si_Ga": {"stable_charges_in_HSE06": [1], "charge_transition_levels": []}}, "states": [{"method": "HSE06", "charge": 2, "stable_for_fermi_levels_eV": [0.0, 3.16], "net_spin_μB": 0, "structure": "One O lies on a 4-fold site of N, with 1 Si at 1.75 Å and 3 Ga at 2.16 to 2.19 Å. One Si lies on a 4-fold site of Ga, with 1 O at 1.75 Å and 3 N at 1.76 to 1.77 Å. Those two atoms are 1.75 Å apart.", "energy_eV": {"HSE06": 2959.627}, "of_which_Kumagai_Oba_correction_eV": 0.593, "nearest_atoms": ["O 0.00 0.83 -0.29", "Si 0.00 -0.83 0.29", "N -1.45 -1.61 -0.32", "N 1.45 -1.61 -0.32", "N 0.00 -0.77 2.05", "Ga 1.70 2.02 0.32", "Ga -1.70 2.02 0.32", "Ga 0.00 1.04 -2.47"]}, {"method": "HSE06", "charge": 1, "stable_for_fermi_levels_eV": null, "net_spin_μB": 1, "structure": "One O lies 0.50 Å from a 4-fold site of N, with 1 Si at 1.69 Å and 3 Ga at 2.04 to 2.45 Å. One Si lies on a 4-fold site of Ga, with 1 O at 1.69 Å and 3 N at 1.76 to 1.77 Å. Those two atoms are 1.69 Å apart. Its largest moments, in μB, are 0.27 on Ga and 0.13 on O.", "energy_eV": {"HSE06": 2962.9}, "of_which_Kumagai_Oba_correction_eV": 0.147}, {"method": "HSE06", "charge": 0, "stable_for_fermi_levels_eV": [3.16, 3.2], "net_spin_μB": 0, "structure": "One O lies 0.87 Å from a 4-fold site of N, with 1 Si at 1.62 Å, 2 Ga at 1.94 to 2.10 Å and 1 N at 2.53 Å. One Si lies on a 4-fold site of Ga, with 1 O at 1.62 Å and 3 N at 1.76 to 1.78 Å. Those two atoms are 1.62 Å apart.", "energy_eV": {"HSE06": 2965.943}, "of_which_Kumagai_Oba_correction_eV": 0, "nearest_atoms": ["O -0.06 0.23 0.78", "Si 0.06 -0.23 -0.78", "N -1.43 0.53 -1.33", "N 1.58 0.51 -1.26", "N 0.10 -1.97 -1.17", "Ga -1.52 0.61 2.00", "Ga 1.60 0.34 2.07", "Ga 0.26 -2.04 2.17"], "next_state_found": {"method": "HSE06", "higher_by_eV": {"HSE06": 0.06}, "net_spin_μB": 0, "structure": "One O lies 0.74 Å from a 4-fold site of N, with 1 Si at 1.61 Å and 3 Ga at 1.91 to 2.43 Å. One Si lies on a 4-fold site of Ga, with 1 O at 1.61 Å and 3 N at 1.76 to 1.79 Å. Those two atoms are 1.61 Å apart. Of the host's other atoms, these have drawn together: Ga–Ga from 3.18 to 2.65 Å."}}], "search": {"charges_tried": [-2, -1, 0, 1, 2, 3, 4], "r2SCAN_relaxations_in_the_small_cell": 332, "r2SCAN_relaxations_in_the_main_cell": 24, "HSE06_relaxations": 6}, "host_crystal": {"lattice": "relaxed in r²SCAN", "primitive_cell_Å": ["3.1830 0.0000 0.0000", "-1.5915 2.7566 0.0000", "0.0000 0.0000 5.1833"], "atoms_Å": ["Ga 0.0000 1.8377 0.0001", "Ga 1.5915 0.9189 2.5917", "N 0.0000 1.8377 1.9530", "N 1.5915 0.9189 4.5447"], "static_permittivity_in_r2SCAN_xx_yy_zz": [9.6, 9.6, 10.6], "supercells": {"small": {"atoms": 72, "nearest_image_Å": 9.9}, "main": {"atoms": 156, "nearest_image_Å": 12.6, "matrix": [[3, -1, 1], [-2, -3, 2], [1, -2, -2]], "k_point": [0.23, 0.27, 0.25]}, "large": {"atoms": 312, "nearest_image_Å": 16.4}}}, "run_times": ["search of many r²SCAN relaxations, four at a time, in the small cell, 11 runs (72 atoms): 586 to 1,082 s each on 16 vCPUs (AMD EPYC).", "r²SCAN relaxation, in the main cell, 31 runs: 49 to 419 s each on 8 vCPUs (AMD EPYC, Intel Xeon).", "HSE06 band edges, in the primitive cell (4 atoms): 11 s on 32 vCPUs (AMD EPYC).", "r²SCAN band edges, in the primitive cell, 2 runs (4 atoms): 6 to 9 s each on 32 vCPUs (AMD EPYC).", "HSE06 relaxation, in the main cell, 7 runs: 6 to 14 s each on one H100.", "r²SCAN relaxation, in the large cell: 58 s on 32 vCPUs (AMD EPYC).", "r²SCAN relaxation, in the large cell, 2 runs: 6 to 7 s each on one H100."]}